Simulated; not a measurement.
{"formula": "Cu3Ru4O12", "space_group": "Im-3", "property": "Bader charges", "method": {"name": "r²SCAN+U (U = 3 eV on Cu), with Bader's analysis of the density", "program": "our DFT code", "known_error": "In our tests on over 100 crystals, our DFT code's and VASP's mean charges of an element differed by 0.01 e in the median, and by about 0.3 e at most, in perchlorates, where our DFT code's match a calculation with all the electrons."}, "notes": ["A Bader charge is not an oxidation state: in a salt it's usually smaller, and in an alloy it also counts how the atoms share the space.", "Our own script averages the atoms' charges, and gives any maximum of the density on a bond between two like atoms of a non-metal or metalloid to those atoms.", "Electrons between the atoms, as in an electride, count as an atom's unless the density has a maximum there.", "The remaining notes are on the crystal's structure and ground state.", "r²SCAN+U can choose the wrong magnetic order, or give one to a crystal that really has none."], "caution": "The crystal's structure or ground state is in some doubt; see the notes after the results.", "values": {"mean_charges_e": {"Cu": 1.23, "Ru": 2.01, "O": -0.98}, "mean_basin_volumes_Å3": {"Cu": 8.9, "Ru": 10.3, "O": 10.8}}, "structure": {"cell": {"a": 7.357}, "sites": [["Cu", "6b", 0, 0.5, 0.5], ["Ru", "8c", 0.25, 0.25, 0.25], ["O", "24g", 0, 0.1811, 0.3134]], "relaxed_in": "r²SCAN+U (U = 3 eV on Cu)", "starting_structure": "a calculated one from the Alexandria database"}, "ground_state": {"method": "r²SCAN+U", "program": "our DFT code", "energy_above_hull_meV_per_atom": 0, "magnetic_order": "ferrimagnetic"}, "notes_on_the_results": {"notes": ["The remaining notes are on the crystal's structure and ground state.", "The crystal comes out as a metal with its U, which suits insulators: a U favours moments, and an order of charges or orbitals that would open a gap can be missed.", "The ground state leaves out spin–orbit coupling, which is strong on Ru, and can change or remove the moments, and with them the order and any gap."]}, "run_times": {"this_property": ["Our DFT code, r²SCAN+U single point with Bader charges (19 atoms, 8×8×8 k-mesh, spin-polarised): 29 s on 16 vCPUs (AMD EPYC)."]}}